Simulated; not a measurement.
{"formula": "LaZn3", "space_group": "R-3m", "property": "electric field gradients and quadrupole couplings", "method": {"name": "r²SCAN", "program": "dft", "known_error": "In our tests on 74 crystals, 83 quadrupole couplings of various elements lay typically 10% from the measured ones, and within 25% four times in five, though small ones can be far off."}, "notes": ["The gradients are for atoms at rest. Vzz is the tensor's principal value of largest size. A coupling is the size of eQVzz/h, for the isotope's tabulated quadrupole moment Q (Stone, IAEA, INDC(NDS)-0833, 2021). A site's number counts its element's sites in the structure's order."], "caution": "Some of these results are doubtful; see the notes after them.", "values": {"sites": {"La1": {"Vzz_1e21_V_per_m2": 6.17, "asymmetry": 0.0, "Vzz_axis": "along c", "isotope": "139La", "quadrupole_coupling_size_MHz": 30.8, "highest_NQR_line_MHz": 6.59}, "La2": {"Vzz_1e21_V_per_m2": -8.64, "asymmetry": 0.0, "Vzz_axis": "along c", "isotope": "139La", "quadrupole_coupling_size_MHz": 43.1, "highest_NQR_line_MHz": 9.23}, "Zn1": {"Vzz_1e21_V_per_m2": 2.15, "asymmetry": 0.0, "isotope": "67Zn", "quadrupole_coupling_size_MHz": 6.35, "highest_NQR_line_MHz": 1.91}, "Zn2": {"Vzz_1e21_V_per_m2": -3.05, "asymmetry": 0.0, "isotope": "67Zn", "quadrupole_coupling_size_MHz": 9.01, "highest_NQR_line_MHz": 2.7}, "Zn3": {"Vzz_1e21_V_per_m2": 1.87, "asymmetry": 0.13, "isotope": "67Zn", "quadrupole_coupling_size_MHz": 5.52, "highest_NQR_line_MHz": 1.65}}}, "structure": {"cell": {"a": 5.519, "c": 26.508}, "sites": [["La", "3a", 0, 0, 0], ["La", "6c", 0, 0, 0.1455], ["Zn", "3b", 0, 0, 0.5], ["Zn", "6c", 0, 0, 0.3351], ["Zn", "18h", 0.1654, 0.8346, 0.2537]], "relaxed_in": "r²SCAN", "starting_structure": "a calculated one from the Alexandria database"}, "ground_state": {"method": "r²SCAN", "program": "dft", "energy_above_hull_meV_per_atom": 51, "magnetic_order": "none"}, "notes_on_the_results": {"notes": ["At La1, a coarser mesh of k-points changes the gradient by 6%.", "At Zn1, Zn2 and Zn3, a coarser mesh of k-points may change the gradient by up to a quarter, or by 0.04 × 10²¹ V/m² where it is small.", "The remaining notes are on the crystal's structure and ground state.", "Another structure of this formula, one built by analogy with a form of PrZn₃, in space group Cmcm, lies 30 meV per atom below the crystal."]}, "run_times": {"this_property": ["r²SCAN single point with electric field gradients (12 atoms, 864 k-points): 11 s on 16 vCPUs (AMD EPYC).", "r²SCAN single point with electric field gradients (12 atoms, 500 k-points): 52 s on 4 vCPUs (Intel Xeon).", "Together these used 6.4 vCPU-minutes."]}}